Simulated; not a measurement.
{"material": "amorphous SiO₂/largely crystalline HfO₂ with an oxide layer of 50% Nb and 50% Zr, at 10.9×10¹⁴ cations/cm²", "family": "thinner and thicker dipole layers between amorphous silica and largely crystalline hafnia", "design": {"dopant": "Zr", "codopant": "Nb", "share": 50, "cations": 12}, "added_cations_1e14_per_cm2": {"Nb": 5.44, "Zr": 5.44}, "method": "Learned potentials made this structure. NEP89 quenched the two films, and PET-MAD relaxed them, and then, with every mass set to 25 u, melted the middle of the stack at 5000 K, held it at 3200 K for 4.5 ps, cooled it to 1400 K in 9 ps and then to 100 K, and relaxed it. r²SCAN at 500 eV (PAW, Γ point, dipole correction) then relaxed it for up to 12 steps, towards 0.12 eV/Å. Atoms tagged 0 stayed where the potentials put them, and those tagged 2 moved as one body. The undoped stacks' and crystalline oxides' values were calculated beforehand in the DFT code, with the same PAW files. A threshold shift is the vacuum step of a blank, which is the same stack with a layer of HfO₂, less this stack's. The blank's layer has as many cations as this one. What HSE06 adds to the blank is taken from a blank with eight. No cell was tested for whether bonds still join the silica to the hafnia.", "check_against_measurements": "At this dose the method failed its check. With La, Al and Y, mean shifts from the blank were 0.37 V off, where predicting no shift gives 0.29, though the three came out in the measured order. From the stack with no layer, which wasn't the check's zero, they were 0.20 V off. The measured values were interpolated or scaled from other doses, and the other elements and quantities are unchecked at this one. No measured shift was compared for Nb. No measured shift was compared for Zr.", "limits": "There is no silicon channel, gate metal or fixed charge, and the layer was put at the interface by hand. The potentials have no explicit long-range electrostatics. PET-MAD's energies favour large dipoles more than r²SCAN's do, so it probably exaggerates differences between layers. The slab's free faces can set its gap. The melt's height is fixed by an assumed volume for each oxide, which the added thickness mostly repeats.", "note": "This is one small glass. Its step scatters from glass to glass by 0.6 to 1.2 V, depending on the layer, so only the mean of many is a prediction. A state's shares are as the DFT code divides it among the atoms, and another division would give other shares.", "zero_of_the_shifts": "The blank only adds HfO₂ to HfO₂, which should shift nothing, yet its vacuum step lies 0.41 ± 0.05 V from that of the stack with no layer, for an unknown cause. So the zero of these shifts is unsure by about that much, and those from the blank were mostly more negative than the measured ones. This layer's mean shift is negative from the blank and positive from the stack with no layer, so the calculation doesn't show which way it moves a threshold.", "threshold_shift_of_all_cells_V": {"mean": -0.252, "standard_error": 0.07, "cells": 127, "mean_from_the_stack_with_no_layer": 0.148}, "r2SCAN": {"vacuum_step_hafnia_less_silica_eV": -0.576, "slab_gap_eV": 2.905, "highest_filled_state_shares": {"O": 0.95, "Si": 0.0, "Hf": 0.05, "Zr": 0.0, "Nb": 0.0}, "lowest_empty_state_shares": {"O": 0.34, "Si": 0.01, "Hf": 0.02, "Zr": 0.06, "Nb": 0.58}, "threshold_shift_V": 0.015, "largest_force_left_eV_per_angstrom": 0.107, "dopants": {"Nb": {"effective_coordination_number": 5.23, "oxygen_bond_angstrom": 1.954, "share_of_its_oxygens_on_Si": 0.24, "share_of_its_oxygens_on_Hf": 0.38}, "Zr": {"effective_coordination_number": 5.28, "oxygen_bond_angstrom": 2.092, "share_of_its_oxygens_on_Si": 0.2, "share_of_its_oxygens_on_Hf": 0.47}}, "Si_O_Si_bridges": 43, "oxygens_on_one_Si": 10, "O_O_bonds": 0}, "structure_from_the_learned_potentials": {"cell_angstrom": [10.5, 10.5, 31.0], "elements": "O O Si Si Si O O O Si O O Si O O Si O Si O Si Si O O O O O Si O Si O O O O Si O Si Si O O Si O O O O Si O O O O O O Si O O Si O O O O O O Si O Si O Si Si O O O Si Si O O O O O O O Hf O O Hf O Hf O Hf Hf O Hf O Hf Hf O O Hf O O O Hf O O O O O O Hf O O Hf O O Hf O O Hf O Hf O Hf O Hf Hf Hf O Hf O Hf O O O Hf O O O O O O O O O Hf O O Hf Zr O Nb O O O Zr Nb O O O Nb O O O O Zr O O O Zr O O Nb O Nb Nb O O O O O O Zr O Zr O O O", "tags": "111000111001100110111010000111100000001000100111101011110011111010111000221111211121221112211211222122211221112111112111122122111212121122111112111111111111111111111111111111111111111", "positions_angstrom": [[4.728, 10.261, 10.975], [9.616, 0.542, 10.696], [0.601, 6.19, 10.745], [5.177, 0.056, 6.857], [10.236, 8.836, 7.243], [8.065, 0.122, 8.557], [1.961, 6.449, 11.515], [2.243, 0.088, 10.598], [6.179, 2.904, 11.488], [1.141, 4.42, 7.637], [4.697, 5.555, 5.677], [1.023, 3.422, 11.591], [7.528, 3.38, 12.232], [2.021, 5.082, 5.272], [1.091, 3.98, 6.071], [3.096, 8.562, 12.209], [5.958, 9.046, 13.76], [6.965, 6.523, 6.82], [9.017, 9.953, 9.672], [4.888, 5.068, 9.494], [0.194, 4.655, 10.96], [5.476, 10.496, 8.42], [8.147, 6.719, 9.228], [4.266, 1.364, 6.458], [8.49, 2.088, 6.828], [3.159, 6.142, 5.803], [2.283, 10.496, 5.487], [5.226, 0.786, 9.818], [3.224, 0.407, 13.162], [1.594, 2.566, 10.325], [5.22, 6.607, 10.046], [9.384, 10.019, 6.447], [2.674, 8.983, 6.001], [4.204, 9.258, 6.578], [2.622, 1.268, 6.471], [8.585, 3.684, 6.484], [8.774, 4.814, 7.664], [2.877, 6.382, 7.39], [2.437, 1.383, 9.606], [6.706, 0.15, 6.251], [2.934, 7.616, 5.119], [1.292, 8.655, 6.832], [0.998, 6.414, 9.202], [8.154, 0.487, 6.978], [1.854, 2.555, 5.892], [8.157, 8.911, 10.585], [3.258, 4.864, 9.396], [7.483, 8.932, 14.361], [5.525, 4.126, 10.635], [9.471, 7.399, 7.051], [3.015, 6.993, 12.552], [7.084, 4.106, 5.893], [7.295, 6.528, 11.647], [9.849, 0.984, 12.22], [6.445, 1.677, 10.417], [5.827, 8.389, 12.298], [10.009, 3.853, 5.638], [5.543, 4.683, 8.04], [7.131, 0.17, 16.656], [9.874, 7.099, 11.236], [8.365, 7.305, 10.7], [4.492, 6.251, 12.47], [3.307, 10.086, 11.736], [2.164, 1.002, 8.03], [5.712, 6.92, 11.589], [2.068, 5.464, 8.453], [2.131, 9.176, 15.064], [3.994, 1.834, 9.601], [5.114, 2.396, 12.613], [8.352, 6.4, 7.683], [6.032, 5.204, 6.567], [10.206, 9.215, 8.824], [9.295, 3.234, 24.237], [1.789, 10.095, 23.618], [9.273, 1.444, 22.16], [9.782, 10.359, 15.571], [3.814, 8.59, 17.308], [5.339, 6.341, 20.18], [3.232, 8.495, 24.066], [1.347, 8.788, 21.146], [5.832, 1.367, 18.58], [7.66, 9.884, 20.135], [9.874, 8.578, 25.881], [5.859, 3.686, 22.995], [1.82, 1.5, 25.543], [3.001, 1.458, 23.88], [5.206, 10.16, 17.608], [4.962, 5.549, 23.069], [5.9, 5.027, 15.854], [4.049, 3.277, 24.033], [8.607, 1.316, 24.032], [0.331, 10.404, 21.871], [3.472, 7.725, 22.143], [6.731, 4.651, 24.777], [5.833, 10.452, 22.974], [2.981, 2.669, 20.123], [9.686, 6.928, 23.996], [7.133, 7.642, 25.808], [5.857, 6.515, 24.856], [1.652, 1.528, 22.186], [9.8, 10.07, 23.741], [1.425, 3.45, 23.743], [1.901, 8.546, 25.697], [7.812, 4.178, 22.313], [6.73, 0.931, 21.172], [0.546, 6.821, 25.456], [1.643, 6.71, 23.758], [4.36, 1.188, 22.177], [5.46, 7.224, 21.87], [0.824, 0.362, 19.818], [1.812, 4.926, 25.766], [4.639, 1.719, 20.274], [10.07, 3.35, 20.642], [2.0, 4.17, 16.448], [8.1, 2.576, 20.931], [9.124, 9.416, 21.26], [8.64, 5.138, 23.998], [7.912, 6.367, 19.522], [1.52, 3.325, 21.272], [10.177, 4.882, 14.969], [1.691, 6.754, 21.358], [2.944, 5.071, 24.057], [0.432, 3.283, 25.437], [8.453, 1.123, 19.322], [8.302, 8.438, 24.403], [9.816, 1.318, 25.725], [2.245, 9.23, 19.315], [10.346, 6.09, 21.195], [9.512, 2.103, 17.386], [7.3, 10.232, 24.401], [6.2, 5.005, 19.078], [9.836, 5.109, 25.778], [9.96, 6.772, 18.275], [5.317, 8.286, 23.619], [7.298, 6.848, 23.287], [5.812, 3.397, 20.86], [3.862, 6.662, 25.118], [4.228, 10.419, 24.304], [3.927, 10.395, 19.289], [6.674, 1.936, 23.568], [9.722, 5.107, 19.58], [6.243, 9.053, 21.445], [2.514, 4.969, 21.969], [0.608, 10.168, 25.331], [1.37, 0.513, 14.694], [8.8, 7.282, 16.176], [4.46, 1.603, 14.267], [8.951, 9.204, 18.461], [6.374, 3.723, 17.225], [8.538, 0.987, 13.192], [2.64, 5.513, 18.143], [3.237, 7.84, 15.688], [4.684, 3.601, 14.849], [4.314, 4.681, 18.422], [7.722, 2.197, 15.315], [10.292, 6.172, 16.378], [2.037, 3.929, 12.746], [7.389, 4.881, 14.615], [4.864, 8.322, 14.747], [2.48, 7.166, 19.459], [2.855, 4.418, 14.576], [1.356, 4.742, 19.432], [4.006, 5.91, 15.899], [6.562, 6.304, 17.357], [7.48, 2.11, 17.548], [10.26, 2.576, 12.229], [2.618, 2.208, 14.641], [8.096, 0.16, 14.948], [6.54, 8.829, 18.56], [8.051, 7.532, 18.014], [0.401, 3.0, 16.386], [1.268, 1.358, 16.777], [4.544, 0.776, 15.996], [2.509, 6.564, 14.027], [5.839, 0.166, 13.847], [7.942, 3.793, 19.256], [1.142, 9.324, 17.759], [8.567, 3.443, 13.917], [0.491, 0.139, 12.967], [10.299, 0.241, 18.113], [10.031, 4.528, 17.444], [10.42, 2.355, 14.741], [1.606, 6.802, 16.559]]}, "structure_after_r2SCAN": {"cell_angstrom": [10.5, 10.5, 31.0], "elements": "O O Si Si Si O O O Si O O Si O O Si O Si O Si Si O O O O O Si O Si O O O O Si O Si Si O O Si O O O O Si O O O O O O Si O O Si O O O O O O Si O Si O Si Si O O O Si Si O O O O O O O Hf O O Hf O Hf O Hf Hf O Hf O Hf Hf O O Hf O O O Hf O O O O O O Hf O O Hf O O Hf O O Hf O Hf O Hf O Hf Hf Hf O Hf O Hf O O O Hf O O O O O O O O O Hf O O Hf Zr O Nb O O O Zr Nb O O O Nb O O O O Zr O O O Zr O O Nb O Nb Nb O O O O O O Zr O Zr O O O", "tags": "111000111001100110111010000111100000001000100111101011110011111010111000221111211121221112211211222122211221112111112111122122111212121122111112111111111111111111111111111111111111111", "positions_angstrom": [[4.709, 10.154, 10.929], [9.607, 0.539, 10.654], [0.561, 6.102, 10.725], [5.177, 0.056, 6.857], [10.236, 8.836, 7.243], [8.065, 0.122, 8.557], [1.937, 6.265, 11.485], [2.222, -0.008, 10.554], [6.159, 2.823, 11.479], [1.141, 4.42, 7.637], [4.697, 5.555, 5.677], [0.959, 3.338, 11.549], [7.512, 3.288, 12.206], [2.021, 5.082, 5.272], [1.091, 3.98, 6.071], [3.055, 8.402, 12.083], [5.907, 8.892, 13.72], [6.965, 6.523, 6.82], [9.008, 9.932, 9.662], [4.872, 5.004, 9.488], [0.13, 4.566, 10.903], [5.476, 10.496, 8.42], [8.15, 6.721, 9.224], [4.266, 1.364, 6.458], [8.49, 2.088, 6.828], [3.159, 6.142, 5.803], [2.283, 10.496, 5.487], [5.206, 0.734, 9.83], [3.209, 0.211, 13.116], [1.527, 2.475, 10.298], [5.205, 6.546, 10.007], [9.384, 10.019, 6.447], [2.674, 8.983, 6.001], [4.204, 9.258, 6.578], [2.622, 1.268, 6.471], [8.585, 3.684, 6.484], [8.774, 4.814, 7.664], [2.877, 6.382, 7.39], [2.418, 1.32, 9.612], [6.706, 0.15, 6.251], [2.934, 7.616, 5.119], [1.292, 8.655, 6.832], [0.979, 6.395, 9.198], [8.154, 0.487, 6.978], [1.854, 2.555, 5.892], [8.175, 8.885, 10.596], [3.243, 4.816, 9.377], [7.445, 8.74, 14.267], [5.501, 4.054, 10.627], [9.471, 7.399, 7.051], [3.001, 6.846, 12.488], [7.084, 4.106, 5.893], [7.283, 6.474, 11.623], [9.83, 0.896, 12.195], [6.436, 1.606, 10.408], [5.758, 8.302, 12.236], [10.009, 3.853, 5.638], [5.543, 4.683, 8.04], [7.096, -0.091, 16.566], [9.861, 7.027, 11.251], [8.361, 7.275, 10.707], [4.489, 6.128, 12.415], [3.284, 9.94, 11.667], [2.164, 1.002, 8.03], [5.694, 6.833, 11.544], [2.068, 5.464, 8.453], [2.082, 8.948, 14.96], [3.969, 1.782, 9.655], [5.099, 2.268, 12.588], [8.352, 6.4, 7.683], [6.032, 5.204, 6.567], [10.206, 9.215, 8.824], [9.245, 2.875, 24.111], [1.739, 9.735, 23.492], [9.232, 1.093, 22.04], [9.753, 10.114, 15.504], [3.744, 8.351, 17.24], [5.252, 6.02, 20.056], [3.182, 8.136, 23.94], [1.294, 8.435, 21.029], [5.783, 1.095, 18.471], [7.596, 9.55, 20.04], [9.824, 8.219, 25.755], [5.804, 3.33, 22.886], [1.77, 1.14, 25.417], [2.951, 1.099, 23.754], [5.165, 9.896, 17.516], [4.92, 5.196, 22.94], [5.83, 4.775, 15.836], [3.999, 2.917, 23.906], [8.556, 0.956, 23.906], [0.287, 10.041, 21.763], [3.416, 7.368, 22.019], [6.68, 4.291, 24.651], [5.778, 10.11, 22.864], [2.92, 2.345, 20.014], [9.636, 6.569, 23.869], [7.082, 7.282, 25.682], [5.807, 6.155, 24.73], [1.596, 1.173, 22.06], [9.75, 9.71, 23.615], [1.374, 3.091, 23.617], [1.851, 8.187, 25.57], [7.766, 3.823, 22.184], [6.664, 0.607, 21.052], [0.496, 6.462, 25.33], [1.593, 6.351, 23.632], [4.324, 0.886, 22.074], [5.403, 6.886, 21.753], [0.752, 0.015, 19.7], [1.762, 4.566, 25.64], [4.578, 1.4, 20.161], [10.037, 3.003, 20.513], [1.95, 3.935, 16.38], [8.075, 2.225, 20.827], [9.052, 9.067, 21.166], [8.589, 4.779, 23.871], [7.858, 6.029, 19.442], [1.465, 2.98, 21.177], [10.117, 4.648, 14.86], [1.653, 6.401, 21.215], [2.893, 4.712, 23.931], [0.382, 2.924, 25.311], [8.402, 0.782, 19.219], [8.252, 8.078, 24.277], [9.766, 0.958, 25.598], [2.196, 8.925, 19.196], [10.291, 5.748, 21.104], [9.5, 1.798, 17.33], [7.249, 9.872, 24.274], [6.131, 4.643, 19.039], [9.786, 4.749, 25.652], [9.902, 6.453, 18.179], [5.266, 7.927, 23.493], [7.245, 6.497, 23.16], [5.75, 3.1, 20.726], [3.812, 6.302, 24.992], [4.177, 10.059, 24.178], [3.878, 10.108, 19.195], [6.634, 1.584, 23.454], [9.665, 4.785, 19.494], [6.172, 8.72, 21.323], [2.47, 4.625, 21.849], [0.558, 9.808, 25.204], [1.348, 0.292, 14.635], [8.725, 6.992, 16.098], [4.424, 1.417, 14.215], [8.892, 8.861, 18.379], [6.356, 3.451, 17.157], [8.509, 0.852, 13.141], [2.617, 5.225, 18.057], [3.17, 7.616, 15.617], [4.609, 3.381, 14.831], [4.275, 4.339, 18.289], [7.692, 1.961, 15.278], [10.241, 5.902, 16.298], [2.001, 3.804, 12.685], [7.323, 4.653, 14.618], [4.825, 8.156, 14.703], [2.461, 6.875, 19.336], [2.792, 4.224, 14.522], [1.32, 4.468, 19.341], [3.946, 5.695, 15.835], [6.475, 6.035, 17.31], [7.46, 1.846, 17.491], [10.222, 2.494, 12.233], [2.552, 2.02, 14.556], [8.071, -0.045, 14.875], [6.47, 8.544, 18.442], [7.978, 7.204, 17.927], [0.396, 2.705, 16.355], [1.278, 1.071, 16.717], [4.472, 0.549, 15.915], [2.496, 6.402, 13.956], [5.824, 0.012, 13.796], [7.91, 3.447, 19.148], [1.091, 9.009, 17.642], [8.539, 3.262, 13.904], [0.47, 0.01, 12.887], [10.225, -0.103, 18.0], [9.985, 4.231, 17.34], [10.384, 2.108, 14.713], [1.553, 6.544, 16.461]]}, "run_times": ["melt and quench of 2 cells with the learned potential PET-MAD, 64 runs (183 atoms): 2,606 to 5,944 s each on 4 vCPUs (AMD EPYC, Intel Xeon).", "r²SCAN relaxation, 127 runs (183 atoms): 111 to 763 s each on 16 vCPUs (AMD EPYC, Intel Xeon).", "HSE06 single point, 4 runs (183 atoms): 611 to 882 s each on 16 vCPUs (AMD EPYC, Intel Xeon)."]}